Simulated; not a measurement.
{"formula": "Mn2FeF6", "space_group": "P4_2/mnm", "property": "magnetic ground state among collinear orders", "method": {"name": "r²SCAN+U (U = 1.7 eV on Mn and 2.5 eV on Fe)", "program": "dft", "known_error": "On oxides and halides with a U in our tests, it told rightly whether a magnet has a net moment or is an antiferromagnet in 158 of 184, missed measured ordered moments by 0.3 μB on average, and gave an order to 10 of 11 that really have none."}, "notes": ["The moments are spins alone, and a site's is that within a sphere whose radius is about 0.4 of its atom's shortest bond.", "In our tests on five chlorides and bromides, the gap in r²SCAN with a U was up to 1.5 eV too narrow. We have tested no fluoride, whose gap may be several eV too narrow."], "caution": "Some of these results are doubtful; see the notes after them.", "values": {"magnetic_order": "antiferromagnetic", "kind_of_order_is_decided_in_this_method": true, "net_moment_μB_per_formula_unit": 0.0, "site_moments_μB": {"Mn": [4.24, -4.24], "Fe": [3.47, -3.47]}, "list_of_orders": [{"order": "the ground state's order (spins opposed in none of the Fe–Mn pairs at 3.32 Å, none of the Mn–Mn pairs at 3.32 Å and all at 3.79 Å)", "energy_meV_per_magnetic_atom": -20}, {"order": "Fe opposed to Mn (spins opposed in all of the Fe–Mn pairs at 3.32 Å, none of the Mn–Mn pairs at 3.32 Å and none at 3.79 Å)", "energy_meV_per_magnetic_atom": -14.1}, {"order": "spins opposed in 1/4 of the Fe–Mn pairs at 3.32 Å, half of the Mn–Mn pairs at 3.32 Å and half at 3.79 Å", "energy_meV_per_magnetic_atom": -13.5}, {"order": "parallel spins", "energy_meV_per_magnetic_atom": 0}]}, "structure": {"cell": {"a": 4.827, "c": 9.953}, "sites": [["Mn", "4e", 0, 0, 0.3331], ["Fe", "2a", 0, 0, 0], ["F", "4f", 0.2975, 0.2975, 0], ["F", "8j", 0.3058, 0.3058, 0.3345]], "relaxed_in": "r²SCAN+U (U = 1.7 eV on Mn and 2.5 eV on Fe)", "starting_structure": "a calculated one from the Alexandria database"}, "ground_state": {"method": "r²SCAN+U", "program": "dft", "energy_above_hull_meV_per_atom": 2}, "notes_on_the_results": {"notes": ["By their coarse meshes of k-points, the list's energies can be several meV off.", "Spins are parallel out to 3.32 Å, and opposed in all of the Mn–Mn pairs at 3.79 Å and in all of the Fe–Mn pairs at 3.80 Å. The spins form alternating (100) layers, 2.4 Å apart.", "This is the lowest state found from 21 collinear starts. The list's distances and energies, per Mn or Fe atom, are from rougher runs with fewer k-points, on the structure relaxed from parallel spins. With the full k-points, and relaxed only where that promised a gain, this state lies 20 meV per Mn or Fe atom below parallel spins. The list leaves out further states, from −13.4 up.", "The electrons with a U may settle in several states, and this is the lowest that a search found in this cell."]}}